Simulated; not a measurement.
{"formula": "La3CSb", "space_group": "Pm-3m", "property": "Mössbauer parameters", "of": {"nucleus": "121Sb"}, "method": {"name": "r²SCAN+rVV10", "program": "dft", "known_error": "In our tests its isomer shifts missed 16 measured ones by 0.5 mm/s on average, and its quadrupole couplings missed 83 measured ones of various elements, three of them Sb's, by 10% in the median."}, "notes": ["The parameters are for atoms at rest. Velocities are for the γ ray of 37.13 keV.", "The isomer shift is against InSb, from the density at the nucleus by a straight line that is fitted to the measured shifts of 16 sites. In our tests that line put InSb itself at +0.47 mm/s, and not at zero. How well it ranks similar crystals hasn't been tested.", "The values leave out spin–orbit coupling."], "values": {"sites": {"Sb": {"isomer_shift_mm_per_s": 1.48, "quadrupole_coupling_mm_per_s": 0}}}, "structure": {"cell": {"a": 5.165}, "sites": [["La", "3c", 0, 0.5, 0.5], ["C", "1b", 0.5, 0.5, 0.5], ["Sb", "1a", 0, 0, 0]], "relaxed_in": "r²SCAN+rVV10", "starting_structure": "a calculated one from the Alexandria database"}, "ground_state": {"method": "r²SCAN+rVV10", "program": "dft", "energy_above_hull_meV_per_atom": 58, "magnetic_order": "none"}, "notes_on_the_results": {"notes": ["By Löwdin's projections, Sb's valence shell holds 1.56 s and 3.81 p electrons. These counts move charge from anions to cations, so they compare only between sites with like neighbours, and to about 0.03 electron. In a few test crystals an s electron was worth about −19 mm/s of shift, and a p electron +1.", "The remaining notes are on the crystal's structure and ground state.", "The crystal lies 58 meV per atom above another structure of this formula, one from Alexandria in space group P6_3/mmc."]}, "run_times": {"this_property": ["r²SCAN+rVV10 single point with electric field gradients, 2 runs (5 atoms): 12 s (2,916 k-points) and 14 s (1,372 k-points) on 4 vCPUs.", "r²SCAN+rVV10 single point (5 atoms, 686 k-points): 12 s on 4 vCPUs (Intel Xeon).", "Together these used 2.5 vCPU-minutes."]}}